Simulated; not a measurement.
{"formula": "Ba6GaSb2", "space_group": "P-62m", "property": "phonon-limited electrical resistivity", "method": {"name": "An attempt at harmonic phonons and their coupling to each spin's electrons by linear response in PBEsol, without spin–orbit coupling", "program": "dft", "known_error": "It leaves out magnons and disorder of the spins, and in our tests it gave 0.24 to 0.79 times the measured resistivities of seven magnets that are ordered at 300 K, and Fe's current a polarisation of 21%, against 77% measured in a film (arXiv:2412.20531)."}, "notes": ["It's in PBEsol since we don't run r²SCAN's linear response on magnets."], "caution": "The crystal's structure or ground state is in some doubt; see the notes after the results.", "values": {"resistivity_300K_microohm_cm": null}, "structure": {"cell": {"a": 9.09, "c": 5.222}, "sites": [["Ba", "3f", 0.4194, 0, 0], ["Ba", "3g", 0.7483, 0, 0.5], ["Ga", "1a", 0, 0, 0], ["Sb", "2d", "1/3", "2/3", 0.5]], "relaxed_in": "r²SCAN+rVV10", "starting_structure": "a guess, made by putting other elements into another crystal's structure, and relaxing or resizing it with learned potentials"}, "ground_state": {"method": "r²SCAN+rVV10", "program": "dft", "energy_above_hull_meV_per_atom": 23, "magnetic_order": "ferromagnetic", "kind_of_order_is_decided_in_this_method": false}, "notes_on_the_results": {"notes": ["No value is given. PBEsol loses its moments, so the response would be of another state than the ground state's. Either state may be the real one.", "The remaining notes are on the crystal's structure and ground state.", "The magnetic order is undecided, since no order with opposed spins was tried. DFT often gives a metal weak moments that the real one lacks, so this one's may not be real."]}, "run_times": {"this_property": ["PBEsol single point (9 atoms, 45 k-points, spin-polarised): 33 s on 4 vCPUs (Intel Xeon).", "PBEsol relaxation (9 atoms, 112 k-points, 6 steps): 39 s on 4 vCPUs (Intel Xeon).", "PBEsol relaxation, 2 runs (9 atoms, 360 k-points, 2 steps): 15 s and 32 s (spin-polarised) on 16 vCPUs (Intel Xeon).", "Together these used 17 vCPU-minutes."]}}